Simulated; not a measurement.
{"formula": "Ca4SnSb", "space_group": "P4/mmm", "property": "magnetic ground state among collinear orders", "method": {"name": "r²SCAN", "program": "dft", "known_error": "On metals with no moment on V to Ni or in an f shell in our tests, it told rightly whether a magnet has a net moment or is an antiferromagnet in 4 of 7, gave moments to 7 of 18 that have no magnetic order, and made weak magnets' moments several times too large. Its competing phases and elements may have used any of our builds. Put on one zero, their energies agreed within 0.13 meV per atom in nine of ten, but about one magnetic run in fifty ended in another state."}, "notes": ["The values leave out spin–orbit coupling."], "caution": "Some of these results are doubtful; see the notes after them.", "values": {"magnetic_order": "none", "kind_of_order_is_decided_in_this_method": true, "net_moment_μB_per_formula_unit": 0.0, "list_of_orders": [{"order": "parallel spins", "energy_meV_per_magnetic_atom": -2.4}, {"order": "no moments", "energy_meV_per_magnetic_atom": 0}]}, "structure": {"cell": {"a": 5.282, "c": 7.441}, "sites": [["Ca", "4i", 0, 0.5, 0.2454], ["Sn", "1a", 0, 0, 0], ["Sb", "1d", 0.5, 0.5, 0.5]], "relaxed_in": "r²SCAN", "starting_structure": "a calculated one from the Alexandria database"}, "ground_state": {"method": "r²SCAN", "program": "dft", "energy_above_hull_meV_per_atom": 43}, "notes_on_the_results": {"notes": ["By their coarse meshes of k-points, the list's energies can be several meV off.", "This is the lowest state found from seven collinear starts. The list's distances and energies, per Ca, are from rougher runs with fewer k-points, on the structure relaxed from parallel spins. With the two compared states relaxed and with the full k-points, the lowest of them loses its moments."]}}